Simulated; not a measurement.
{"what": "The passage of one Ti atom through graphene with a four-atom hole (one C and its three neighbours).", "series": ["Metals through graphene with a four-atom hole (one C and its three neighbours) (the metal changes)", "Ti through openings in graphene (the opening changes)"], "method": "Plane-wave PAW DFT in our DFT code, with a smooth cutoff about 390 eV, Gaussian smearing of 0.05 eV, a dipole correction and a search for lower electronic states at each minimum and top. Structures, and every value that names no other method, are from r²SCAN+rVV10 on a shifted 2×2 k-mesh, at its own lattice constant. The values of HSE06+rVV10, rev-vdW-DF2, RPBE are single points at those structures, and not their own minima or saddles. HSE06's rVV10 has our DFT code's own fitted damping. RPBE has no dispersion. Each value under energies includes the change that r²SCAN+rVV10 gave on a shifted 4×4 k-mesh. The periodic cell is neutral, with one guest, and the sheet free-standing, with no substrate, metal film or field. Energies are static, with no zero-point or thermal terms, and with collinear spin and no spin–orbit coupling.", "search": "The learned potential PET-MAD-S 1.6 proposed the structures: it dropped the atom on up to ten spots of each face (or of one, where they're alike) and put it at 16 random places in the sheet, all within 3.0 Å of the defect's middle. The minima and tops given here were then relaxed in r²SCAN+rVV10, with every atom free and the cell fixed, the tops by a climbing elastic band. The atom was also dropped into the widest channel in r²SCAN+rVV10 itself. The path is the lowest over all those hops, which may be joined through copies by symmetry. Hops that looked far lower than the highest weren't climbed. No path was tried on which the atom stays behind in place of one of the sheet's, so a lower route may exist. The landings and the path were chosen on the coarser k-mesh. In choosing the deepest minimum, one more within 0.15 eV of the lowest was also compared on the finer one.", "lab_check": "The barriers are unchecked, as we found no measured one for a metal's passage through a known opening. Against related measurements, mostly on supported sheets or bulk crystals, r²SCAN+rVV10 missed two of our marks. Taking a top under the free atom's energy plus 0.3 eV as passable, it gave 4 of 5 reported outcomes (3 of them inferred with DFT's help), but not the only one that was blocked, Au at bilayer silica. For K on graphene it gave a binding 46% (0.46 eV) stronger, and a height just over 7% lower, than those on graphite, against marks of 25% and 7%. It met our marks on 6 bond lengths in graphene's holes (1.2% off on average; 4 are EXAFS fits of N-doped carbon powders) and on adatoms' sites and magnetism (5 of 6 right, but not Co's site).", "known_errors": "The search can miss a lower path or minimum. A second one, with other random starts and twice the effort, moved 5 of 58 random cases' barriers by over 0.1 eV: one down by 0.4 eV (53%), and four up by 8 to 14%. Another learned potential led DFT to a barrier over 0.1 eV lower in 2 of 27 (by 4 to 5%), and to such a deeper minimum in 1 of 28 (by 7% of its binding). Cells about twice as large moved 10 barriers by 0.05 eV on average (1.5% of their mean, but 45% of the smallest), and their binding energies by up to 7%, though the cases that depend most on the k-mesh weren't among them. In 4 cases VASP, on the same structures, differed by up to 0.02 eV in the barrier (at most 8%) and up to 0.13 eV in the binding energy (29% of that one).", "definitions": "A minimum counts if the guest has pulled none of the sheet's atoms from its place and lies within 3.8 Å of the defect's axis, or else only where no other was found. A landing is the lowest such one that an atom dropped from that side relaxed into, which can lie within the sheet, or at which the proposed paths stopped at over 0.5 Å from the middle on that side, if the way from there has the same top. A barrier is the path's top over that landing, so it leaves out the energy to get away again afterwards. The binding energy is the free atom's and the empty sheet's, less that of the deepest minimum that counts, which needn't lie on the path. A height is over the sheet's middle plane, as that lies about the atom. The solid metal is hcp Ti.", "empty_sheet": {"cell": "C68", "unstrained_lattice_constant_A": 2.455, "faces_are_alike": true, "widest_straight_channel_radius_to_the_nuclei_A": 2.25, "buckling_A": 0.0, "cell_moment_muB": {"r²SCAN+rVV10": 1.0, "HSE06+rVV10": 1.0, "rev-vdW-DF2": 0.0, "RPBE": 0.0}, "about_the_moments": "On the finer k-mesh r²SCAN+rVV10 gives the cell 1.23 μB, so these moments, and the splitting of any levels, come partly from the coarser one.", "work_function_of_the_upper_face_eV": 4.83, "about": "This is the lowest form that was found from starts near the plain cut. One whose atoms have hopped to other sites could be lower.", "largest_move_as_the_opening_relaxed_A": 0.43}, "free_atom_moment_muB": {"r²SCAN+rVV10": 4.0, "HSE06+rVV10": 2.0, "rev-vdW-DF2": 3.47, "RPBE": 3.67}, "outcome": "From above the atom relaxes as far as it does from below, so no barrier was found on the way in. What holds it back is the depth of its minimum. Another drop stopped further out, at a height of 1.9 Å and 2.4 eV higher in r²SCAN+rVV10, and the hop in from there wasn't climbed. In r²SCAN+rVV10 the opening holds the atom 4.0 eV more tightly than the perfect sheet does, so getting away costs more than passing.", "energies": {"barrier_from_above_eV": {"r²SCAN+rVV10": 0.0}, "binding_energy_eV": {"r²SCAN+rVV10": 5.5, "HSE06+rVV10": 5.27, "rev-vdW-DF2": 5.45, "RPBE": 4.48}, "deepest_minimum_over_the_solid_metal_eV": {"r²SCAN+rVV10": -0.63}, "deepest_minimum_over_an_adatom_on_the_perfect_sheet_eV": {"r²SCAN+rVV10": -4.0, "HSE06+rVV10": -3.93, "rev-vdW-DF2": -3.69, "RPBE": -3.35}}, "agreement": {"binding_energy": "The 4 functionals span 1.02 eV (19% of r²SCAN+rVV10's value), and agree on the sign."}, "landing_from_above": {"height_A": 0.01, "nearest_neighbours_A": {"C": [1.98, 1.99, 2.22, 2.36, 2.38]}, "guest_hirshfeld_moment_muB": 0.84, "guest_bader_charge_e": 1.58, "sheet_bonds_opened": ["C–C from 1.73 to 2.44 Å", "C–C from 1.74 to 2.43 Å"], "largest_move_of_a_sheet_atom_A": 0.5, "cell_moment_muB": {"r²SCAN+rVV10": 1.0, "HSE06+rVV10": 0.0, "rev-vdW-DF2": 0.84, "RPBE": 0.84}, "about_the_moments": "On the finer k-mesh r²SCAN+rVV10 gives the cell 0.27 μB, so these moments, and the splitting of any levels, come partly from the coarser one.", "work_function_of_the_upper_face_eV": 4.6}, "structures": {"about": "Cartesian positions in Å, from r²SCAN+rVV10, of the guest and of 24 of the sheet's atoms about its way.", "cell": [[14.728, 0.0, 0.0], [-7.364, 12.755, 0.0], [0.0, 0.0, 14.0]], "empty": ["C -0.87 2.08 0.00", "C -1.16 3.49 0.00", "C 2.44 -4.18 0.00", "C 1.37 -1.79 0.00", "C 2.44 -2.75 0.00", "C 2.23 -0.29 0.00", "C 3.61 -0.74 0.00", "C 0.87 2.08 0.00", "C 2.08 1.20 0.00", "C 0.00 4.28 0.00", "C 1.16 3.49 0.00", "C 3.71 -2.14 0.00", "C 3.50 2.02 0.00", "C -3.61 -0.74 0.00", "C -2.44 -4.19 0.00", "C -3.71 -2.14 0.00", "C -2.44 -2.76 0.00", "C -2.24 -0.28 0.00", "C -3.50 2.02 0.00", "C -2.09 1.21 0.00", "C 0.00 -4.04 0.00", "C 1.20 -4.85 0.00", "C -1.37 -1.79 0.00", "C 0.00 -2.41 0.00"], "landing_from_above": ["Ti 0.01 -0.64 0.01", "C -0.95 2.18 -0.02", "C -1.16 3.57 -0.01", "C 2.45 -4.27 -0.12", "C 1.22 -2.18 -0.27", "C 2.44 -2.85 -0.18", "C 2.29 -0.03 0.11", "C 3.56 -0.69 0.02", "C 0.95 2.18 0.02", "C 2.22 1.39 0.04", "C 0.00 4.35 0.00", "C 1.16 3.57 0.02", "C 3.65 -2.11 -0.08", "C 3.54 2.11 0.02", "C -3.56 -0.69 -0.02", "C -2.45 -4.27 0.12", "C -3.65 -2.12 0.08", "C -2.44 -2.85 0.17", "C -2.29 -0.03 -0.10", "C -3.54 2.11 -0.01", "C -2.21 1.38 -0.03", "C 0.00 -4.30 0.00", "C 1.23 -4.99 -0.08", "C -1.22 -2.18 0.25", "C 0.00 -2.86 -0.01"]}, "run_times": ["relaxation with r²SCAN+rVV10 in our DFT code (2 atoms): 4 s on 8 vCPUs (AMD EPYC).", "starting structures, relaxed by the learned potential PET-MAD-S 1.6 (68 atoms): 57 s on 4 vCPUs (AMD EPYC).", "r²SCAN+rVV10 relaxations in our DFT code, with searches for lower electronic states, 24 runs (68 to 69 atoms): 73 to 425 s each on 16 vCPUs (AMD EPYC).", "a search for resting places and paths, by the learned potential PET-MAD-S 1.6 (69 atoms): 185 s on 8 vCPUs (AMD EPYC).", "single points in our DFT code, with searches for lower electronic states, by r²SCAN+rVV10, rev-vdW-DF2, RPBE, 4 runs (1 to 69 atoms): 236 to 472 s each on 16 vCPUs (AMD EPYC).", "HSE06+rVV10 single point in our DFT code, started from r²SCAN+rVV10's, with searches for lower electronic states, 3 runs (1 to 69 atoms): 14 to 45 s each on one H200.", "r²SCAN+rVV10 single points of the free atom in our DFT code, from 2 starts of its spin, with searches for lower electronic states (1 atoms): 82 s on 8 vCPUs (AMD EPYC 9755).", "rev-vdW-DF2 single points of the free atom in our DFT code, from 2 starts of its spin, with searches for lower electronic states (1 atoms): 89 s on 8 vCPUs (AMD EPYC 9755).", "RPBE single points of the free atom in our DFT code, from 2 starts of its spin, with searches for lower electronic states (1 atoms): 141 s on 8 vCPUs (AMD EPYC 9755).", "HSE06+rVV10 single points of the free atom in our DFT code, from 2 starts of its spin, with searches for lower electronic states (1 atoms): 354 s on 8 vCPUs (AMD EPYC 9755).", "r²SCAN+rVV10 relaxation of the solid metal in our DFT code (2 atoms): 17 s on 8 vCPUs (AMD EPYC)."]}